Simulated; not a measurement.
{"formula": "SmCrS3", "space_group": "Pnma", "property": "phonon spectrum", "method": {"name": "harmonic phonons by finite displacements in r²SCAN", "program": "Our DFT code for the forces and phonopy 4.13 for the interpolation, with our own scripts for the force constants and sums", "known_error": "In our tests of r²SCAN on magnetic insulators, mostly with a U, the highest optical frequency at Γ, without any longitudinal shift, was typically 1% from the measured one and at worst 35% (17 crystals), and the entropy, which lacks the spins' part, up to 22% too low (4)."}, "notes": ["The force constants are from frozen waves at 8 distinct wavevectors, on a superlattice that is at least 7 Å across.", "The LO–TO splitting is from Born charges and ε∞ found by perturbation theory in our DFT code with PBEsol+U, on the crystal as relaxed in PBEsol+U, with a U of 2.8 eV on Cr, so the longitudinal modes and the highest frequency are less sure than the rest.", "The optical frequencies at Γ are without the shift of the longitudinal modes.", "On a superlattice under 10 Å across the displacements may be off by 5% or more, since it has few of the long waves on which they rest.", "The sums over the modes are given whether or not the crystal survives to each temperature, and leave out anharmonicity, thermal expansion and the spins' part.", "The sums also lack the part of the 4f electrons that are held in the core.", "An instability between the calculated wavevectors could be missed, as could a weak one to a uniform strain.", "The Debye temperature is that of a Debye spectrum with the same mean frequency, and can lie far from the usual one, which rests on the sound waves.", "The dispersion's lines are in the reciprocal axes of the conventional cell, and run from Γ up to the wave that doubles the primitive cell. A point with * is interpolated, which is least sure for the lowest branches, and can make a real mode imaginary. At ζ = 0 the longitudinal modes have their shift for that direction. On a superlattice under 10 Å across, a low mode with * can be off by half or more, as one was in our test of HfVGe.", "Wavevectors q are in the reciprocal axes of the conventional cell.", "Our tests of these vibrations against measurement had no crystal with a partly filled 4f shell in the core.", "The remaining notes are on the crystal's structure and ground state.", "The measured crystal that matches it was made under high pressure, and may be only metastable at normal pressure.", "Sm is calculated as trivalent, with its 4f electrons held in the core, so their moment and levels are left out. Its PAW file is pslibrary's, regenerated with an added f projector that was set by agreement with VASP.", "Sm's empty 4f level may really lie below the conduction band, and narrow the gap.", "r²SCAN can choose the wrong magnetic order, or give one to a crystal that really has none."], "caution": "The crystal's structure or ground state is in some doubt; see the notes after the results.", "values": {"has_imaginary_modes": false, "highest_frequency_cm-1": 386, "optical_frequencies_at_gamma_cm-1": [63, 72, 78, 83, 93, 94, 99, 104, 109, 110, 112, 122, 124, 132, 133, 138, 140, 147, 155, 167, 188, 208, 208, 210, 210, 218, 219, 224, 238, 242, 247, 248, 252, 255, 272, 272, 273, 280, 285, 288, 289, 298, 303, 303, 308, 311, 311, 319, 319, 325, 327, 327, 333, 341, 357, 360, 383], "highest_longitudinal_frequency_at_gamma_cm-1": 385, "frequencies_at_zone_boundary_cm-1": {"q = (0, 0, 1/2)": [40, 40, 42, 42, 71, 71, 90, 90, 92, 92, 101, 101, 109, 109, 128, 128, 129, 129, 141, 141, 165, 165, 179, 179, 210, 210, 213, 213, 219, 219, 235, 235, 241, 241, 248, 248, 267, 267, 272, 272, 287, 287, 289, 289, 296, 296, 310, 310, 311, 311, 315, 315, 322, 322, 337, 337, 349, 349, 386, 386], "q = (1/2, 0, 1/2)": [56, 56, 73, 73, 77, 77, 78, 78, 89, 89, 109, 109, 110, 110, 123, 123, 127, 127, 142, 142, 155, 155, 170, 170, 215, 215, 215, 215, 223, 223, 224, 224, 244, 244, 254, 254, 254, 254, 284, 284, 288, 288, 291, 291, 302, 302, 304, 304, 305, 305, 323, 323, 323, 323, 333, 333, 351, 351, 375, 375], "q = (1/2, 0, 0)": [59, 59, 69, 69, 79, 79, 83, 83, 85, 85, 107, 107, 110, 110, 121, 121, 124, 124, 149, 149, 152, 152, 173, 173, 214, 214, 216, 216, 216, 216, 233, 233, 244, 244, 250, 250, 258, 258, 284, 284, 288, 288, 288, 288, 298, 298, 304, 304, 308, 308, 322, 322, 324, 324, 341, 341, 344, 344, 376, 376], "q = (1/2, 1/2, 0)": [76, 76, 76, 76, 89, 89, 89, 89, 143, 143, 143, 143, 167, 167, 167, 167, 175, 175, 175, 175, 208, 208, 208, 208, 218, 218, 218, 218, 231, 231, 231, 231, 243, 243, 243, 243, 265, 265, 265, 265, 283, 283, 283, 283, 296, 296, 296, 296, 304, 304, 304, 304, 327, 327, 327, 327, 352, 352, 352, 352], "q = (1/2, 1/2, 1/2)": [76, 76, 76, 76, 89, 89, 89, 89, 144, 144, 144, 144, 166, 166, 166, 166, 176, 176, 176, 176, 211, 211, 211, 211, 217, 217, 217, 217, 229, 229, 229, 229, 244, 244, 244, 244, 264, 264, 264, 264, 285, 285, 285, 285, 293, 293, 293, 293, 304, 304, 304, 304, 328, 328, 328, 328, 352, 352, 352, 352], "q = (0, 1/2, 0)": [76, 76, 78, 78, 88, 88, 90, 90, 137, 137, 149, 149, 159, 159, 166, 166, 174, 174, 179, 179, 208, 208, 212, 212, 221, 221, 222, 222, 231, 231, 233, 233, 239, 239, 247, 247, 261, 261, 265, 265, 266, 266, 271, 271, 284, 284, 292, 292, 317, 317, 321, 321, 323, 323, 328, 328, 348, 348, 355, 355], "q = (0, 1/2, 1/2)": [76, 76, 78, 78, 88, 88, 89, 89, 137, 137, 152, 152, 159, 159, 166, 166, 175, 175, 176, 176, 208, 208, 215, 215, 217, 217, 223, 223, 233, 233, 233, 233, 237, 237, 247, 247, 261, 261, 264, 264, 269, 269, 269, 269, 285, 285, 293, 293, 312, 312, 322, 322, 327, 327, 328, 328, 351, 351, 352, 352]}, "dispersion_cm-1": {"(ζ, 0, 0)": {"ζ = 0": [0, 0, 0, 63, 71, 78, 83, 93, 97, 99, 104, 109, 109, 122, 123, 127, 132, 133, 138, 140, 147, 156, 167, 188, 208, 209, 210, 218, 219, 222, 224, 238, 242, 247, 248, 255, 255, 272, 272, 273, 280, 285, 288, 289, 298, 303, 308, 311, 311, 316, 319, 319, 327, 327, 329, 333, 341, 357, 360, 385], "ζ = 1/4*": [34, 39, 52, 63, 75, 81, 81, 89, 92, 93, 100, 106, 110, 122, 123, 126, 130, 132, 139, 143, 145, 152, 174, 180, 211, 211, 212, 217, 219, 221, 227, 237, 243, 245, 246, 253, 253, 269, 278, 278, 283, 286, 289, 291, 295, 303, 306, 308, 310, 313, 316, 319, 324, 327, 335, 339, 342, 350, 368, 382], "ζ = 1/2": [59, 59, 69, 69, 79, 79, 83, 83, 85, 85, 107, 107, 110, 110, 121, 121, 124, 124, 149, 149, 152, 152, 173, 173, 214, 214, 216, 216, 216, 216, 233, 233, 244, 244, 250, 250, 258, 258, 284, 284, 288, 288, 288, 288, 298, 298, 304, 304, 308, 308, 322, 322, 324, 324, 341, 341, 344, 344, 376, 376]}, "(0, ζ, 0)": {"ζ = 0": [0, 0, 0, 63, 71, 78, 83, 93, 94, 99, 104, 109, 112, 112, 122, 123, 132, 133, 138, 140, 147, 155, 167, 188, 208, 208, 209, 210, 218, 224, 224, 238, 242, 248, 252, 255, 266, 272, 272, 273, 280, 285, 288, 298, 303, 303, 308, 311, 311, 318, 319, 319, 325, 327, 327, 333, 341, 357, 360, 383], "ζ = 1/4*": [63, 64, 71, 88, 94, 98, 99, 100, 116, 118, 119, 119, 134, 137, 149, 155, 155, 157, 162, 162, 170, 180, 184, 185, 206, 212, 215, 221, 225, 228, 229, 232, 238, 240, 241, 248, 263, 265, 271, 274, 278, 291, 293, 295, 297, 298, 300, 300, 302, 311, 317, 317, 321, 324, 332, 333, 337, 353, 354, 370], "ζ = 1/2": [76, 76, 78, 78, 88, 88, 90, 90, 137, 137, 149, 149, 159, 159, 166, 166, 174, 174, 179, 179, 208, 208, 212, 212, 221, 221, 222, 222, 231, 231, 233, 233, 239, 239, 247, 247, 261, 261, 265, 265, 266, 266, 271, 271, 284, 284, 292, 292, 317, 317, 321, 321, 323, 323, 328, 328, 348, 348, 355, 355]}, "(0, 0, ζ)": {"ζ = 0": [0, 0, 0, 63, 71, 78, 83, 93, 94, 99, 104, 109, 109, 112, 122, 123, 133, 136, 140, 147, 155, 159, 167, 188, 208, 209, 210, 218, 219, 220, 224, 238, 242, 247, 248, 252, 255, 272, 272, 273, 280, 285, 288, 289, 299, 303, 303, 308, 311, 313, 319, 319, 325, 327, 327, 333, 341, 357, 379, 383], "ζ = 1/4*": [21, 22, 37, 55, 60, 85, 87, 92, 92, 99, 101, 105, 109, 109, 122, 125, 132, 134, 139, 144, 161, 161, 171, 185, 209, 210, 210, 217, 218, 219, 229, 238, 242, 246, 247, 248, 261, 271, 272, 273, 284, 286, 288, 289, 298, 299, 309, 309, 311, 311, 316, 320, 322, 322, 332, 339, 341, 355, 382, 385], "ζ = 1/2": [40, 40, 42, 42, 71, 71, 90, 90, 92, 92, 101, 101, 109, 109, 128, 128, 129, 129, 141, 141, 165, 165, 179, 179, 210, 210, 213, 213, 219, 219, 235, 235, 241, 241, 248, 248, 267, 267, 272, 272, 287, 287, 289, 289, 296, 296, 310, 310, 311, 311, 315, 315, 322, 322, 337, 337, 349, 349, 386, 386]}}, "density_of_states": {"bin_width_cm-1": 20, "percent_of_modes": [0, 0, 1, 5, 8, 3, 6, 7, 6, 2, 7, 9, 7, 7, 9, 9, 7, 4, 2, 0]}, "mean_frequency_cm-1": 220, "mean_frequency_by_element_cm-1": {"Sm": 105, "Cr": 228, "S": 255}, "debye_temperature_of_the_mean_frequency_K": 422, "widest_gap_cm-1": 0, "zero_point_energy_meV_per_atom": 40.9, "vibrational_free_energy_meV_per_atom": {"50 K": 41, "100 K": 38, "200 K": 24, "298 K": 1, "600 K": -113, "1000 K": -323}, "vibrational_entropy_J_per_K_mol_atoms": {"50 K": 2.0, "100 K": 7.5, "200 K": 18.8, "298 K": 27.3, "600 K": 43.8, "1000 K": 56.4}, "isochoric_heat_capacity_J_per_K_mol_atoms": {"50 K": 4.4, "100 K": 12.1, "200 K": 20.0, "298 K": 22.5, "600 K": 24.3, "1000 K": 24.7}, "isochoric_specific_heat_at_298_K_J_per_g_K": 0.376, "mean_on_site_force_constant_N_per_m": {"Sm": 112, "Cr": 180, "S": 131}, "rms_displacement_along_one_axis_at_298_K_Å": {"Sm": 0.079, "Cr": 0.072, "S": 0.076}, "rms_displacement_along_one_axis_at_0_K_Å": {"Sm": 0.035, "Cr": 0.041, "S": 0.048}, "rms_displacement_by_axis_at_298_K_Å": {"Sm": {"a": 0.088, "b": 0.066, "c": 0.08}, "Cr": {"a": 0.074, "b": 0.071, "c": 0.07}, "S": {"a": 0.078, "b": 0.075, "c": 0.076}}}, "structure": {"cell": {"a": 7.668, "b": 3.749, "c": 13.037}, "sites": [["Sm", "4c", 0.0908, 0.25, 0.1712], ["Cr", "4c", 0.345, 0.25, 0.949], ["S", "4c", 0.1943, 0.25, 0.7894], ["S", "4c", 0.3394, 0.25, 0.5058], ["S", "4c", 0.4833, 0.25, 0.1113]], "relaxed_in": "r²SCAN", "starting_structure": "a measured one from the Crystallography Open Database"}, "ground_state": {"method": "r²SCAN", "program": "our DFT code", "energy_above_hull_meV_per_atom": 0, "magnetic_order_without_4f_moments": "antiferromagnetic"}, "notes_on_the_results": {"notes": ["The zone's boundary is listed only where a wave doubles the cell. The softest mode there has 60% of its kinetic energy on Sm, 26% on S and 14% on Cr, and moves the atoms mostly along a. Sm moves furthest.", "The spectrum has no gap wider than 6 cm⁻¹.", "The forces are those of its calculated antiferromagnetic order at 0 K.", "The remaining notes are on the crystal's structure and ground state.", "Against the structure on which the magnetic orders were first compared, the lowest one's relaxation strains the crystal by up to 1.6% and shifts atoms by up to 0.07 Å.", "Without a U, the gap in r²SCAN of a compound with moments on an open d shell can be several times too narrow."]}, "run_times": {"this_property": ["Our DFT code, r²SCAN single point, 83 runs (spin-polarised): from 54 s (20 atoms, 160 k-points) to 4.7 min (40 atoms, 80 k-points) on 16 vCPUs (AMD EPYC), summing to 4.2 h.", "Our DFT code, PBEsol+U single point, 12 runs (20 atoms, spin-polarised): from 21 s (16 k-points, light settings) to 53 s (24 k-points) on 4 vCPUs (AMD EPYC), summing to 7.1 min.", "Our DFT code, PBEsol+U single point, 2 runs (20 atoms, spin-polarised): 34 s (112 k-points) and 49 s (128 k-points) on 16 vCPUs (AMD EPYC).", "Our DFT code, PBEsol+U search for the lowest filling of the orbitals, 2 runs (20 atoms, 8 k-points, spin-polarised, light settings): 12 to 14 s each on 4 vCPUs (AMD EPYC).", "Our DFT code, PBEsol+U relaxation (20 atoms, 60 k-points, spin-polarised, 7 steps): 2.7 min on 16 vCPUs (AMD EPYC).", "Our DFT code, PBEsol+U single point with band energies, 2 runs (20 atoms, 112 k-points, spin-polarised): 39 s (bands at 4 k-points) and 77 s (bands at 96 k-points) on 16 vCPUs (AMD EPYC).", "Our DFT code, PBEsol+U DFPT permittivity and Born charges with their ground state (20 atoms, 112 k-points, 1,080-point k-mesh for the field's response in a reduced basis, spin-polarised): 11 min on 32 vCPUs (AMD EPYC).", "phonopy, phonon spectrum and thermal properties from given force constants (20 atoms): 4 s on 4 vCPUs (AMD EPYC).", "phonopy, phonon density of states from given force constants (20 atoms): 2 s on 4 vCPUs (AMD EPYC).", "phonopy, phonon dispersion from given force constants (20 atoms): 2 s on 4 vCPUs (AMD EPYC).", "Together these used 75 vCPU-hours."]}}